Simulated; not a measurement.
{"formula": "PbS", "space_group": "Fm-3m", "property": "a dopant's or impurity's charge states, levels and formation energy", "of": {"defect": "In on Pb's site"}, "series": ["Guests on Pb's site in PbS (Fm-3m)", "In on Pb's site in different crystals"], "results": {"r²SCAN+rVV10": {"method": {"name": "r²SCAN+rVV10 supercell at one k-point, searched from several starting structures in PBEsol, corrected for its size, and set against HSE06's band edges, with the energies of the states that are stable or nearly so from a larger supercell of 128 atoms at four k-points", "program": "VASP 6.6.1 for the supercells and the alignment of the band edges, and our DFT code for the host's permittivities, gap in HSE06 and competing phases, with our own scripts for the search, the relaxations and the size correction", "known_error": "As it's run here, 23 levels of single acceptors were 0.20 eV from measured ones on average, or 48% of their mean depth, and mostly too deep. It gave no value for 1 more, which may be the harder ones. For impurities of all sorts it missed our pass mark in Ge, since it lacked over a fifth of the levels and it often mistook the change from one guest to another: 29 levels were 24% of the gap off on average, and mostly too high. The tests of the method as it's run here weren't blind: the calculation, and our rules for which values count, were refined after results on those cases had been seen, though nothing was fitted to them. With earlier builds and no larger supercell, a blind test missed our pass mark on 15 acceptors, whose depths were 0.20 eV from measured ones on average (75% of the mean depth), and mostly too large. Formation energies were checked only for 8 interstitial 3d metals in Si, and were 0.43 eV (16%) from measured ones on average, and mostly too low.", "formation_energies": "They are VASP's, all lowered by 0.02 eV, which is our DFT code's difference from it on single points at a charge of +1, each with its own elements. That is because VASP's PAW files here are lighter."}, "values": {"host_band_gap_in_HSE06_eV": 0.8, "stable_charges": [1, -1], "further_charges_may_be_stable": true, "transition_levels": [{"charges": "+1/-1", "above_valence_band_eV": 0.73, "below_conduction_band_eV": 0.07}], "formation_energy_with_fermi_level_at_valence_band_top_eV": {"+1": -0.23, "-1": 1.23}, "formation_energy_with_fermi_level_in_mid_gap_eV": 0.17, "growth_for_these_energies": {"favours_the_defect": "most", "chemical_potentials_from_elements_at_0_K_eV": {"In": -0.08, "Pb": 0.0}, "in_equilibrium_with": ["solid InS from the Materials Project"]}}, "bader_charges": {"method": "Bader's partition of r²SCAN+rVV10's density in our DFT code, on VASP's structures and spins, in units of e. They are usually much smaller than formal charges.", "by_the_cell's_charge": {"+1": {"guest": 1.43, "atom_that_it_replaces": 1.06, "nearest_neighbours": [{"element": "S", "count": 6, "mean_charge": -1.04, "in_the_perfect_crystal": -1.06}]}, "−1": {"guest": 0.67, "atom_that_it_replaces": 1.06, "nearest_neighbours": [{"element": "S", "count": 6, "mean_charge": -1.07, "in_the_perfect_crystal": -1.06}]}}}, "second_code": {"method": "Our DFT code repeated the stable states in r²SCAN+rVV10 as single points on VASP's structures and spins, with its own PAW files and its own energies of the elements. It then searched each for a lower electronic state, with the spin free and the atoms held. The structures, the band edges, any change in a larger supercell and any hydrogen-like estimate are taken from the first calculation, so those aren't checked.", "levels_above_valence_band": {"(+1/−1)": {"VASP_eV": 0.73, "dft_eV": 0.73, "difference_as_percent_of_the_gap": 0.1}}, "formation_energy_from_the_elements_in_mid_gap": {"VASP_eV": 0.11, "dft_eV": 0.09, "difference_as_percent": -20.2}, "search_by_charge": {"+1": "It found no state more than 0.05 eV lower.", "−1": "It found no state more than 0.05 eV lower."}}}, "HSE06": {"method": {"name": "HSE06 supercell at one k-point, with the atoms relaxed from where r²SCAN+rVV10 left them after a search in PBEsol, and corrected for its size, with r²SCAN+rVV10's changes of energy in a larger supercell of 128 atoms at four k-points", "program": "Our DFT code, after the semilocal runs in VASP 6.6.1, with our own scripts for the search, the relaxations and the size correction", "known_error": "As it's run here, 22 levels of single acceptors were 0.12 eV from measured ones on average, or 29% of their mean depth. It gave no value for 2 more, which may be the harder ones. For impurities of all sorts it missed our pass mark in Ge, since it lacked over a fifth of the levels and it often mistook the change from one guest to another: 30 levels were 24% of the gap off on average, and mostly too high. The tests of the method as it's run here weren't blind: the calculation, and our rules for which values count, were refined after results on those cases had been seen, though nothing was fitted to them."}, "values": {"host_band_gap_eV": 0.8, "stable_charges": [1, -1], "further_charges_may_be_stable": true, "transition_levels": [{"charges": "+1/-1", "above_valence_band_eV": 0.71, "below_conduction_band_eV": 0.09}]}}, "DD-RSH-CAM": {"method": {"name": "DD-RSH-CAM supercell at one k-point, with the atoms relaxed from where r²SCAN+rVV10 left them after a search in PBEsol, and corrected for its size, with r²SCAN+rVV10's changes of energy in a larger supercell of 128 atoms at four k-points", "program": "Our DFT code, after the semilocal runs in VASP 6.6.1, with our own scripts for the search, the relaxations and the size correction", "known_error": "As it's run here, 20 levels of single acceptors were 0.53 eV from measured ones on average, or 122% of their mean depth, and mostly too deep. We count that as a miss. It gave no value for 4 more, which may be the harder ones. For impurities of all sorts it missed our pass mark in Ge, since it lacked over a fifth of the levels and it often mistook the change from one guest to another: 30 levels were 23% of the gap off on average, and mostly too high. The tests of the method as it's run here weren't blind: the calculation, and our rules for which values count, were refined after results on those cases had been seen, though nothing was fitted to them."}, "values": {"host_band_gap_eV": 0.59, "stable_charges": [1, 0], "transition_levels": [{"charges": "+1/0", "rests_on": "a hydrogen-like model with r²SCAN's band mass", "above_valence_band_eV": 0.59, "below_conduction_band_eV": 0.0, "kind": "shallow donor"}]}}}, "agreement": "The functionals r²SCAN+rVV10, HSE06 and DD-RSH-CAM agree that this defect can turn positive (a donor level), but not on whether it can also turn negative (an acceptor level): in r²SCAN+rVV10 and HSE06 it is stable at a charge of +1 and −1; in DD-RSH-CAM at +1 and 0. A level counts here however deep it is, and needn't dope the crystal. Further charges may be stable in r²SCAN+rVV10 and HSE06. The one level that can be compared is (+1/−1): r²SCAN+rVV10 and HSE06 put it 91% and 89% of the way up their gaps, and differ by 2% of the gap. These results aren't independent: the hybrids start from r²SCAN+rVV10's structures and spins, or from each other's, and try no other charge, and r²SCAN+rVV10 takes HSE06's band edges.", "formation_energy_from_the_elements_in_mid_gap": {"about": "The guest comes from its element at 0 K, and any atom that it replaces returns to its own, so no compound limits their chemical potentials. The Fermi level is in the middle of HSE06's gap, and each method has its own lowest charge there. The elements have r²SCAN's structures and magnetic orders in each method, but for weak moments and moves worth under 0.05 eV, and any change that r²SCAN found in a larger supercell is added in each. Unless it's noted otherwise, the r²SCAN and rev-vdW-DF2 values are VASP's, shifted by our DFT code's difference from it on single points in r²SCAN. The HSE06 value comes from the same code and supercells as its levels, with no dispersion forces. The rev-vdW-DF2 value comes from single points in VASP on r²SCAN's structures and spins, at each charge within 0.5 eV of the lowest in r²SCAN. HSE06's and rev-vdW-DF2's formation energies haven't been checked against measurements.", "r²SCAN+rVV10": {"program": "VASP, shifted towards our DFT code", "charge": 1, "energy_eV": 0.09}, "HSE06": {"program": "our DFT code", "charge": 1, "energy_eV": 0.07, "by_charge_with_fermi_level_at_valence_band_top_eV": {"+1": -0.33, "−1": 1.09}}, "rev-vdW-DF2": {"program": "VASP, shifted towards our DFT code", "charge": 1, "energy_eV": 0.3}, "agreement": {"on_the_sign": "too near zero to tell", "spread_eV": 0.23, "spread_as_percent_of_the_mean_size": 150}}, "explaining_quantities": {"about": "These are for the first supercell, and the charges that came out stable, except those whose energy is only an estimate. Each functional relaxes from the last one's structure, and stops once it's predicted to gain under 8 meV more (16 in r²SCAN, after its first step), so distances may be a few hundredths of an Å off its own minimum, or still the last one's. One k-point can split bonds that should be equal, by as much as 6% for a soft centre in a narrow gap, and so a splitting of that size doesn't show a real distortion. A guest's move off its site may be false too. Orbitals are Kohn–Sham ones at the supercell's one k-point, which misses the band edges, and count from that functional's own valence-band top with no correction for the cell's charge, so they aren't transition levels. The nearest atoms needn't all be bonded.", "host_band_edges_on_r²SCAN+rVV10's_structure_with_the_mean_potentials_aligned": {"r²SCAN+rVV10": {"valence_band_top_eV": 0.0, "conduction_band_bottom_eV": 0.6}, "HSE06": {"valence_band_top_eV": -0.15, "conduction_band_bottom_eV": 0.66}}, "host_static_permittivity_in_r²SCAN_principal_values": [217.1, 217.1, 217.1], "r²SCAN+rVV10": {"moments_and_shares": "within VASP's atomic spheres", "nearest_atoms_of_the_replaced_atom_Å": {"S": [2.97, 2.97, 2.97, 2.97, 2.97, 2.97]}, "by_charge": {"+1": {"nearest_atoms_Å": {"S": [2.64, 2.67, 2.69, 2.69, 2.74, 2.74]}, "guest_off_its_site_Å": 0.01, "largest_move_of_a_host_atom_Å": 0.33, "the_cell's_moment_μB": 0, "highest_filled_orbital": {"eV": -0.42, "percent_on_the_guest": 0}, "lowest_empty_orbital": {"eV": 0.93, "percent_on_the_guest": 5}}, "-1": {"no_atom_moved_in_this_functional": true, "nearest_atoms_Å": {"S": [3.05, 3.05, 3.05, 3.06, 3.07, 3.07]}, "guest_off_its_site_Å": 0.01, "largest_move_of_a_host_atom_Å": 0.09, "the_cell's_moment_μB": 0, "highest_filled_orbital": {"eV": 0.24, "percent_on_the_guest": 32}, "lowest_empty_orbital": {"eV": 0.95, "percent_on_the_guest": 0}}}}, "HSE06": {"moments_and_shares": "Hirshfeld's and Voronoi's, in our DFT code", "nearest_atoms_of_the_replaced_atom_Å": {"S": [2.97, 2.97, 2.97, 2.97, 2.97, 2.97]}, "by_charge": {"+1": {"nearest_atoms_Å": {"S": [2.65, 2.67, 2.7, 2.71, 2.75, 2.75]}, "guest_off_its_site_Å": 0.0, "largest_move_of_a_host_atom_Å": 0.33, "the_cell's_moment_μB": 0, "highest_filled_orbital": {"eV": -0.48, "percent_on_the_guest": 0}, "lowest_empty_orbital": {"eV": 1.17, "percent_on_the_guest": 2}}, "-1": {"nearest_atoms_Å": {"S": [3.07, 3.07, 3.08, 3.09, 3.09, 3.09]}, "guest_off_its_site_Å": 0.01, "largest_move_of_a_host_atom_Å": 0.11, "the_cell's_moment_μB": 0, "highest_filled_orbital": {"eV": 0.11, "percent_on_the_guest": 24}, "lowest_empty_orbital": {"eV": 1.17, "percent_on_the_guest": 1}}}}, "DD-RSH-CAM": {"moments_and_shares": "Hirshfeld's and Voronoi's, in our DFT code", "nearest_atoms_of_the_replaced_atom_Å": {"S": [2.97, 2.97, 2.97, 2.97, 2.97, 2.97]}, "by_charge": {"+1": {"nearest_atoms_Å": {"S": [2.65, 2.67, 2.71, 2.71, 2.75, 2.75]}, "guest_off_its_site_Å": 0.0, "largest_move_of_a_host_atom_Å": 0.32, "the_cell's_moment_μB": 0, "highest_filled_orbital": {"eV": -0.51, "percent_on_the_guest": 0}, "lowest_empty_orbital": {"eV": 0.97, "percent_on_the_guest": 2}}}}}, "structure": {"host": {"relaxed_in": "r²SCAN+rVV10", "relaxed_by": "our DFT code", "cell": {"a": 5.942}, "sites": [["Pb", "4a", 0, 0, 0], ["S", "4b", 0.5, 0.5, 0.5]], "starting_structure": "a measured one from the Crystallography Open Database"}, "defect_in_r²SCAN+rVV10": {"supercell_vectors_Å": [[8.913, 0.0, -8.913], [0.0, 8.913, -8.913], [8.913, 8.913, 0.0]], "the_16_nearest_atoms_from_the_guest_by_charge_Å": {"+1": [["S", -0.02, 2.64, -0.02], ["S", -0.03, -2.67, -0.02], ["S", 2.69, -0.01, -0.01], ["S", -0.01, -0.01, 2.69], ["S", -2.74, -0.02, -0.04], ["S", -0.04, -0.01, -2.74], ["Pb", 0.0, -2.96, 2.96], ["Pb", 2.96, -2.96, 0.0], ["Pb", 0.01, 2.97, 2.95], ["Pb", 2.95, 2.97, 0.01], ["Pb", 2.97, 0.0, -2.95], ["Pb", -2.95, 2.97, -0.01], ["Pb", -0.01, 2.97, -2.95], ["Pb", -2.95, 0.0, 2.97], ["Pb", -2.97, -2.98, -0.01], ["Pb", -0.01, -2.97, -2.97]], "-1": [["S", -0.01, 3.05, -0.01], ["S", -0.02, -0.01, 3.05], ["S", 3.05, -0.01, -0.02], ["S", -0.01, -3.06, -0.01], ["S", 0.0, -0.01, -3.07], ["S", -3.07, 0.0, 0.0], ["Pb", 2.95, 0.0, 2.95], ["Pb", 2.95, 2.96, -0.01], ["Pb", -2.95, 0.0, -2.95], ["Pb", 0.0, -2.96, -2.95], ["Pb", 2.95, 0.0, -2.96], ["Pb", 2.95, -2.96, 0.0], ["Pb", -2.95, -2.96, 0.01], ["Pb", -0.01, 2.96, 2.95], ["Pb", 0.0, -2.96, 2.95], ["Pb", 0.0, 2.96, -2.96]]}}}, "notes": {"on all the methods": ["Charges from +1 to −1 were calculated, in a supercell of 54 atoms whose images lie 12.6 Å apart. There, at one mean-value k-point, away from Γ, VASP relaxed 39 defect structures with PBEsol, and then, with r²SCAN+rVV10, the best at each charge that the defect held. A relaxation stops, often at its first step in the second functional, once it is predicted to gain under 4 meV more in the first or 8 meV in the second (16 after its first step), and that gain is counted. One that runs out of steps may have up to 50 meV left. The size correction (after Kumagai and Oba) uses a static permittivity of over 200. Of the structures in PBEsol, 28 began from random distortions, at charges of +1, 0 and −1, and three of these came to no usable end. Where PBEsol left other forms near the best there, the lowest few were relaxed in r²SCAN+rVV10 too. Last, two in PBEsol began from the best structure of a nearby charge. That stage found no clearly lower state that is counted. Since the first supercell's size can decide between close structures, one more of them, at a charge of −1, was relaxed in r²SCAN+rVV10 in a larger one too. No clearly lower state came of that.", "Only the nearest neighbours are listed, so longer bonds may be left out.", "Every value leaves out spin–orbit coupling, which in r²SCAN+rVV10 narrows the host's gap by 0.48 eV (82%).", "The host was relaxed with its symmetry kept. On a coarser k-mesh that both codes took, VASP's gap with the supercell's PAW files differs from our DFT code's in HSE06 by +0.011 eV (+1.4%), and in DD-RSH-CAM by +0.051 eV (+8.7%). The conduction-band bottom is set by our DFT code's gap, so depths below it from VASP's cells would change by as much against VASP's own.", "DD-RSH-CAM's share of exact exchange comes from the electronic permittivity in r²SCAN, and wasn't made self-consistent. Fitted to the screening in the random-phase approximation on r²SCAN's bands, its inverse range is 1.22 Å⁻¹.", "Spin–orbit coupling closes the host's gap in r²SCAN, or nearly does, and may invert its bands, so that gap's change may understate how far the edges move.", "The search can still miss a lower structure. In 91 settled defects of a random sample, twelve further random starting structures at each charge that they held lowered the least energy at some Fermi level by over 0.1 eV in 11, in r²SCAN's first supercell. The median of those falls was 0.4 eV (17% of the gap), and the largest 1.9 eV. Counting unstable charges too, 27 of 424 states fell by over 0.1 eV. This record's values include no such further random structures.", "To scale any error here, 0.1 eV is 12% of this crystal's gap in HSE06. The tests and other runs of ours that the methods' notes cite mostly used earlier builds of the programs."], "on r²SCAN+rVV10": ["Aligned by the mean electrostatic potential, HSE06's valence-band top lies 0.15 eV below r²SCAN+rVV10's, and its conduction-band bottom 0.06 eV above r²SCAN+rVV10's, whose gap is 0.60 eV with the supercell's settings. Unless it is said below, a deep level stays put while those edges move, so its depth changes by that edge's shift.", "With r²SCAN+rVV10, VASP also relaxed the states that are stable or nearly so in a larger supercell, of 128 atoms whose images lie 16.8 Å apart, and corrected them likewise. That changed their energies by +0.04 eV at +1, +0.06 eV at 0 and −0.05 eV at −1. In that cell they and the perfect crystal were last relaxed with four k-points in place of one, which by itself changed their energies by up to 0.02 eV, except that a state with a trapped or a widely spread carrier kept one, and takes that change from a state without it. The results include those changes, while the structures are the first cell's. Any other charge takes the change of the nearest one that was repeated. Counting from the valence-band top, the first cell alone gave (+1/−1) at 0.78 eV.", "The level (+1/−1) takes more than one electron at once, but there the charge 0 lies 0.07 eV higher by a hydrogen-like estimate, so near that a negative U isn't shown.", "At a charge of −1, it has 6 S at 3.06 Å, where Pb had 6 S at 2.97 Å. At a charge of +1, it has 6 S at 2.64 to 2.74 Å, where Pb had 6 S at 2.97 Å.", "With the Fermi level less than 0.23 eV above the valence-band top its energy is below zero, so it would form until it had pushed the Fermi level back.", "The level (+1/−1) lies so near the conduction-band bottom that the charge −1 may not be stable.", "The chemical potentials rest on energies at 0 K in r²SCAN+rVV10, by our DFT code, of the elements, the host and any competing phases, each relaxed within its symmetry and searched for lower magnetic states in small cells. Those phases were picked from lists of known and predicted crystals by earlier calculations and learned potentials' estimates, so one may have been missed. Unmeasured cells that seem to be only the host with a little of the guest weren't counted.", "The formation energy depends only on the difference between the two chemical potentials, and other pairs may give the same."], "on HSE06": ["Our DFT code then relaxed the perfect cell and three of the defect's structures in HSE06, on the same lattice but without dispersion forces. The perfect cell's atoms hardly moved. The valence-band top is the perfect cell's highest level, moved by HSE06's step from its k-point to the true top, and the gap of 0.8 eV is HSE06's by our DFT code.", "At each structure's end our DFT code searched for a lower electronic state, with the net spin free. The atoms were held in that search, so it can miss a state that is lower only once they have moved. For the states that count it found none more than 0.03 eV lower.", "With r²SCAN+rVV10, VASP also relaxed the states that are stable or nearly so in a larger supercell, of 128 atoms whose images lie 16.8 Å apart, and corrected them likewise. That changed their energies by +0.04 eV at +1, +0.06 eV at 0 and −0.05 eV at −1. In that cell they and the perfect crystal were last relaxed with four k-points in place of one, which by itself changed their energies by up to 0.02 eV, except that a state with a trapped or a widely spread carrier kept one, and takes that change from a state without it. HSE06 wasn't run in that cell, and its energies at those charges are given the same changes. Any other charge takes the change of the nearest one that was repeated.", "As the Fermi level rises through the gap, the defect's charge goes from +1 to −1. (+1/−1) lies 0.71 eV above the valence-band top and 0.09 eV below the conduction-band bottom. It takes more than one electron at once, but there the charge 0 lies 0.09 eV higher by a hydrogen-like estimate, so near that a negative U isn't shown.", "Counting from the valence-band top, the study from r²SCAN+rVV10's energies, in the same gap, has (+1/−1) at 0.73 eV.", "At a charge of −1, it has 6 S at 3.08 Å, where Pb had 6 S at 2.97 Å. At a charge of +1, it has 6 S at 2.65 to 2.75 Å, where Pb had 6 S at 2.97 Å.", "The defect's own relaxation in HSE06 gained 0.02 eV at +1, 0.01 eV at 0 and 0.00 eV at −1.", "The level (+1/−1) lies so near the conduction-band bottom that the charge −1 may not be stable."], "on DD-RSH-CAM": ["Our DFT code then relaxed the perfect cell and three of the defect's structures in DD-RSH-CAM, on the same lattice but without dispersion forces. The perfect cell's atoms hardly moved. The valence-band top is the perfect cell's highest level, moved by DD-RSH-CAM's step from its k-point to the true top, and the gap of 0.6 eV is DD-RSH-CAM's by our DFT code. DD-RSH-CAM's share of exact exchange falls from 100% at short range to 7% at long range, which is the inverse of the crystal's electronic permittivity, and is half way between at 0.4 Å.", "At each structure's end our DFT code searched for a lower electronic state, with the net spin free. The atoms were held in that search, so it can miss a state that is lower only once they have moved. For the states that count it found none more than 0.03 eV lower.", "With r²SCAN+rVV10, VASP also relaxed the states that are stable or nearly so in a larger supercell, of 128 atoms whose images lie 16.8 Å apart, and corrected them likewise. That changed their energies by +0.04 eV at +1, +0.06 eV at 0 and −0.05 eV at −1. In that cell they and the perfect crystal were last relaxed with four k-points in place of one, which by itself changed their energies by up to 0.02 eV, except that a state with a trapped or a widely spread carrier kept one, and takes that change from a state without it. DD-RSH-CAM wasn't run in that cell, and its energies at those charges are given the same changes. Any other charge takes the change of the nearest one that was repeated.", "As the Fermi level rises through the gap, the defect's charge goes from +1 to 0. (+1/0) is shallow: no deeper state of its electron was found, and a hydrogen-like model with a calculated band mass of 0.19 free-electron masses binds it by under 0.01 eV. No negative state was found to be stable in the gap (though the crossing (+1/−1) lies only 0.03 eV inside the conduction band).", "Counting from the valence-band top, the study from r²SCAN+rVV10's energies, in HSE06's gap of 0.8 eV, has (+1/−1) at 0.73 eV. That puts (+1/−1) 0.07 eV below HSE06's conduction-band bottom.", "At a charge of +1, it has 6 S at 2.65 to 2.75 Å, where Pb had 6 S at 2.97 Å.", "The defect's own relaxation in DD-RSH-CAM gained 0.01 eV at +1, 0.01 eV at 0 and 0.00 eV at −1.", "A shallow level's depth isn't the hybrid's own, since the model takes the mass and permittivity that the study in r²SCAN used."]}, "run_times": ["HSE06 single point, with a search for lower states, in our DFT code (54 atoms): 236 s on 8 vCPUs (AMD EPYC).", "HSE06 relaxation, with a search for lower states, in our DFT code, 4 runs (54 atoms): 85 to 1,055 s each on 8 vCPUs (AMD EPYC, Intel Xeon).", "HSE06 band edges of the host in our DFT code (2 atoms): 5 s on 16 vCPUs (AMD EPYC).", "DD-RSH-CAM single point, with a search for lower states, in our DFT code (54 atoms): 211 s on 8 vCPUs (AMD EPYC).", "DD-RSH-CAM relaxation, with a search for lower states, in our DFT code, 4 runs (54 atoms): 161 to 746 s each on 8 vCPUs (AMD EPYC, Intel Xeon).", "DD-RSH-CAM band edges of the host in our DFT code (2 atoms): 6 s on 16 vCPUs (AMD EPYC).", "HSE06 single point of a reference in our DFT code, 2 runs (1 atoms): 15 s each on 8 vCPUs (AMD EPYC).", "r²SCAN+rVV10 single point, with a search for lower states, in our DFT code, 3 runs (54 atoms): 49 to 108 s each on 8 vCPUs (Intel Xeon).", "r²SCAN+rVV10 single point of a reference in our DFT code, 2 runs (1 atoms): 3 s each on 8 vCPUs (AMD EPYC)."]}